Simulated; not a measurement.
{"formula": "MgAlCrO4", "space_group": "Imma", "property": "a calculation that gave no result", "of": {"calculation": "magnetocrystalline anisotropy", "settings": {"functional": "r2SCAN", "self-consistent": false}}, "method": {"name": "magnetocrystalline anisotropy, for the crystal as relaxed in r²SCAN+U (U = 1 eV on Cr)", "program": "dft"}, "notes": ["The remaining notes are on the crystal's structure and ground state.", "In our tests on oxides, the gap in r²SCAN with a U missed measured ones by 0.5 eV on average, and was about as often too wide as too narrow.", "r²SCAN+U can choose the wrong magnetic order, or give one to a crystal that really has none."], "structure": {"cell": {"a": 5.765, "b": 5.825, "c": 8.265}, "sites": [["Mg", "4e", 0, 0.25, 0.6254], ["Al", "4c", 0.25, 0.25, 0.25], ["Cr", "4a", 0, 0, 0], ["O", "8h", 0, 0.0296, 0.2412], ["O", "8i", 0.2331, 0.25, 0.0198]], "relaxed_in": "r²SCAN+U (U = 1 eV on Cr)", "starting_structure": "a calculated one, made by putting other elements into a structure from the Materials Project or the Crystallography Open Database and relaxing it with the learned potential PET-OMat"}, "ground_state": {"method": "r²SCAN+U", "program": "dft", "energy_above_hull_meV_per_atom": 2, "magnetic_order": "antiferromagnetic"}, "notes_on_the_results": {"notes": ["The anisotropy is not settled, since the spins' response to spin–orbit coupling comes out unstable. An unstable response may be the method's fault, or the calculated collinear order may be no minimum."]}, "run_times": {"this_calculation": ["r²SCAN single point with force-theorem magnetic anisotropy, stopped by an error, 3 runs (28 atoms, 32 k-points, spin-polarised): 31 to 54 s each on 16 vCPUs (AMD EPYC), summing to 2.2 min."]}}